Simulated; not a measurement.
{"formula": "AgAuS", "space_group": "P2_1/m", "property": "band gap", "method": {"name": "HSE06, without phonons or spin–orbit coupling, but for the values that name the coupling", "program": "dft", "known_error": "In our tests on 80 compounds of Cu or Ag, HSE06 missed the measured gap by 0.35 eV on average, and was usually too narrow."}, "notes": ["The change that spin–orbit coupling makes to the gap is from HSE06 made self-consistent with it."], "caution": "The crystal's structure or ground state is in some doubt; see the notes after the results.", "values": {"band_gap_eV": 0.85, "gap_type": "direct", "valence_top_at": "Γ", "conduction_bottom_at": "Γ", "least_direct_gap_eV": 0.85, "band_gap_with_spin_orbit_eV": 0.74, "least_direct_gap_with_spin_orbit_eV": 0.74}, "structure": {"cell": {"a": 4.086, "b": 5.931, "c": 5.744, "beta": 70.55}, "sites": [["Ag", "2a", 0, 0, 0], ["Au", "2c", 0, 0, 0.5], ["S", "2e", 0.3313, 0.25, 0.1965]], "relaxed_in": "r²SCAN+rVV10", "starting_structure": "a calculated one, made by putting other elements into a structure from the Materials Project or the Crystallography Open Database and relaxing it with the learned potential PET-OMat"}, "ground_state": {"method": "r²SCAN+rVV10", "program": "dft", "energy_above_hull_meV_per_atom": 69, "band_gap_eV": 0.42, "band_gap_with_spin_orbit_eV": 0.31, "magnetic_order": "none"}, "notes_on_the_results": {"notes": ["The coupling changes the ground state's gap, and its direct gaps on average, by so little that the bands are taken not to be inverted by it.", "The remaining notes are on the crystal's structure and ground state.", "The crystal's relaxation moved far from the starting structure.", "The crystal's strongest bonds, judged by their lengths, formed layers before its relaxation, and now form a three-dimensional network.", "The crystal lies 69 meV per atom above another structure of this formula, one from our own calculations in space group Cc."]}, "run_times": {"this_property": ["HSE06 single point with band energies, 2 runs (6 atoms, bands at 3 k-points): 21 s (108 k-points) and 59 s (126 k-points) on 16 vCPUs.", "HSE06 single point, 2 runs (6 atoms): 36 s (108 k-points) and 48 s (126 k-points) on 16 vCPUs (AMD EPYC).", "HSE06+SOC single point (6 atoms, 108 k-points): 63 s on 16 vCPUs (AMD EPYC).", "Together these used 61 vCPU-minutes."]}}